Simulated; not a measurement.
{"formula": "Sc0.25Mg0.75Ni2Sn", "space_group": "Fm-3m", "property": "random alloy", "of": {"alloy": "Sc1-xMgxNi2Sn", "x": 0.75}, "method": {"name": "r²SCAN on a special quasirandom cell of 64 atoms, at 0 K and without the entropy of mixing", "program": "The DFT code, and icet 4.0 for the arrangement", "known_error": "We have no test on such alloys, and in our tests on eight alloys of two metals, the mixing energy missed the measured or fitted one by 17 meV per atom on average, and by 48 in Cu–Au."}, "notes": ["Neither end member was found to have moments, and the cell was calculated without spin.", "The cell holds only 4 Sc atoms, so it is a rough stand-in for a random alloy.", "The distances are means over each shared site's 8 nearest atoms.", "r²SCAN puts grey tin, the reference for Sn, about 0.1 eV per atom too far below white tin, the metal (against the real difference in Mehl et al., arXiv:2010.07168). So a metal's formation energy can be about 0.1 eV too high for each Sn atom, as our fit to measured intermetallics also finds, with a wide scatter. That changes its energy above the hull only where elemental Sn is a competing phase."], "values": {"mixing_energy_meV_per_atom": 4.8, "interaction_parameter_eV_per_shared_site": 0.102, "formation_energy_eV_per_atom": -0.303, "density_g_per_cm3": 7.62, "volume_Å3_per_atom": 14.46, "volume_above_vegards_law_percent": 0.2, "mean_nearest_neighbour_distances_Å": {"Sc–Ni": 2.66, "Mg–Ni": 2.66}}, "structure": {"cell": {"a": 6.139}, "sites": [[{"Sc": 0.25, "Mg": 0.75}, "4a", 0, 0, 0], ["Ni", "8c", 0.25, 0.25, 0.25], ["Sn", "4b", 0.5, 0.5, 0.5]], "relaxed_in": "r²SCAN", "starting_structure": "one between the relaxed ScNi2Sn and MgNi2Sn, both begun in the structure of ScNi2Sn, which is a measured one from the Crystallography Open Database"}, "ground_state": {"method": "r²SCAN", "program": "dft", "energy_above_hull_meV_per_atom": 20}, "notes_on_the_results": {"notes": ["Among measured and predicted phases the hull is of Mg2Ni3Sn2 (R3m), ScMgNi4 (F-43m), Ni3Sn2 (Pnma) and Sc3Ni4Sn3 (P3m1), and lies 15 meV per atom below the end members in this structure, from which the mixing energy is taken.", "The mixing energy takes the end members on the cell's own k-points, and would be 4.6 meV per atom with them on their usual meshes. In our tests on small cells of metals, the k-points left errors of up to 4 meV per atom in the mixing energy.", "The structure is the supercell's average, in ScNi2Sn's symmetry, and the atoms lie up to 0.04 Å from its sites. A learned potential took the relaxation's first steps, and DFT finished it.", "The formation energy is relative to hcp Mg, hcp Sc (ferromagnetic in r²SCAN, unlike the real metal; the moments lower that metal by about 40 meV per Sc atom), ferromagnetic fcc Ni and grey Sn."]}, "run_times": {"this_property": ["r²SCAN single point, 10 runs: from 5 s (4 atoms, 5×5×5 k-mesh, spin-polarised) to 11 s (8 atoms, 256 k-points, spin-polarised, light settings) on 4 vCPUs (AMD EPYC), summing to 75 s.", "r²SCAN relaxation, 2 runs (4 atoms): 7 s (9×9×9 k-mesh, 5 steps) and 13 s (15×15×15 k-mesh, 4 steps) on 4 vCPUs (AMD EPYC).", "r²SCAN single point with band energies (4 atoms, 9×9×9 k-mesh, bands at 132 k-points): 6 s on 4 vCPUs (AMD EPYC).", "r²SCAN single point with density of states (4 atoms, 13×13×13 k-mesh): 6 s on 4 vCPUs (AMD EPYC).", "r²SCAN+SOC single point with density of states (4 atoms, 13×13×13 k-mesh): 11 s on 16 vCPUs (Intel Xeon).", "The learned potential PET-OMat, first guess at the structure, which DFT may not use (4 atoms): 7 s on 4 vCPUs (AMD EPYC).", "r²SCAN single point, 6 runs (4 atoms): from 3 s (6×6×6 k-mesh, spin-polarised) to 6 s (2,000 k-points) on 4 vCPUs (AMD EPYC), summing to 21 s.", "r²SCAN single point (64 atoms, 5×5×5 k-mesh): 2.4 min on 16 vCPUs (AMD EPYC).", "r²SCAN relaxation, 2 runs (4 atoms): 4 s (9×9×9 k-mesh, 5 steps) and 6 s (15×15×15 k-mesh, 4 steps) on 4 vCPUs (AMD EPYC).", "r²SCAN relaxation (64 atoms, 48 k-points, 4 steps): 4.5 min on 16 vCPUs (Intel Xeon).", "r²SCAN single point with band energies (4 atoms, 9×9×9 k-mesh, bands at 132 k-points): 4 s on 4 vCPUs (AMD EPYC).", "The learned potential PET-MAD, relaxations of the shaken end members, with the choice of their supercell (64 atoms): 29 s on 4 vCPUs (AMD EPYC).", "icet and the learned potential PET-MAD, search for a special quasirandom structure, and its relaxation to start DFT from (64 atoms): 24 s on 4 vCPUs (AMD EPYC).", "Together these used 2.1 vCPU-hours.", "Of these, the runs added for a random alloy's supercell (methods run: r²SCAN, a learned potential) used 2.1 vCPU-hours.", "A calculation may also rest on runs that weren't added for it.", "Its runs, timed or not, include those on its pure end members."]}}